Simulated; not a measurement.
{"fragment": "I", "formula": "I", "covered_by": "Si*, 12 in the cell, or 7.9 a nm²", "face": "TaSi₂(10-12)", "about": "Part of a network of reactions for the thermal atomic layer deposition of TaSi2 on itself. The slab was cut from the crystal at rev-vdW-DF2's lattice (a = 4.800, c = 6.586 Å), and is 7.6 Å thick, with its lowest 52% of atoms held and Si outermost. In rev-vdW-DF2 it had the lowest surface energy of 24 endings of 6 low-index faces that aren't polar, each in its smallest cell, at chemical potentials midway between those of the film's equilibria with its two neighbouring solids. In rev-vdW-DF2's tests of this slab with Cl, CO and an adatom, a finer k-mesh than the energies' moved an energy of adsorption by up to 0.009 eV (0.6%), a wider cell (where the site was the same) by 0.01 eV (0.7%), and more held layers by 0.06 eV (3.8%), where the percentages are of those energies' mean size.", "method": "Plane-wave PAW DFT in our DFT code. rev-vdW-DF2 made the structures and vibrations, from starts that learned potentials proposed, and r²SCAN+rVV10, optB88-vdW and RPBE are single points on those structures. optB88-vdW is close kin to rev-vdW-DF2, so their agreement shows little. RPBE has no dispersion, so it binds large fragments too weakly, to the slab and to each other. A star marks what is adsorbed. Energies are electronic, with no zero-point energy unless they say so. PET-MAD ran with D3 dispersion. The slab is Ta27Si60, with its lowest 45 atoms held, in a cell of 1.53 nm² by 25 Å, with a dipole correction. Its k-mesh is 2×2 shifted for structures and 3×3 shifted for energies, which are extrapolated from a Gaussian smearing of 0.2 eV. Each energy had a search for lower electronic states. rev-vdW-DF2's also tested for a magnet, and the other methods have spin only where it found one. In a bond or a structure the slab's atoms are marked (s) and the layer's (l), and z is from the slab's highest atom under the layer alone. Atoms count as bonded within 1.22 times the sum of their covalent radii plus 0.1 Å, and hollows of different stacking aren't told apart. Wavenumbers are with the slab held still, so by the reduced mass the stretch of a bond to one of its atoms is too low, by up to about half where that atom is much the lighter. The layer is held still too, so the stretch of a heavy atom's bond to one of its light atoms can be several times too low. The layer serves as the surface. Its atoms stay near their places in the lowest arrangement found in which all touch the slab, and none of the slab's moves by over about 1.8 Å. Each energy is taken against that layer alone. Whatever the equation names is added to the whole layer. Whether such a layer would form, or last at a process's temperature, isn't tested here.", "the_layer_alone_in_rev-vdW-DF2": {"copies_by_their_bonds": {"Si to 2 Si and 2 Ta": 6, "Si to 2 Si and 1 Ta": 3, "Si to 3 Si and 1 Ta": 3}, "contacts_of_bonding_length_between_copies": {"Si–Si": 12}}, "known_errors": ["Against 9 binding energies of H, O and small molecules on Ru, Rh and Ir, derived from measurements, the mean absolute error was 0.33 eV (29% of the mean size) in rev-vdW-DF2, 0.49 (43%) in r²SCAN+rVV10, 0.33 (29%) in optB88-vdW and 0.29 (25%) in RPBE. In rev-vdW-DF2, all of them were too strong. RPBE's error is mostly that of NH₃ and two alkanes, which it binds too weakly or not at all. In rev-vdW-DF2, 7 differences between them of over 0.2 eV (0.61 on average) were 25% off, and 100% had the right sign. So rev-vdW-DF2 missed our pass mark (0.2 eV and 25%, with differences under 50% off and 85% right in sign). Trends between faces are barely tested. No measured case had a halogen, a precursor or a large ligand, or was on Mo or a compound.", "That check is of clean faces. Among spectators only two values were checked, water's binding among O on Ru and CO's barrier to burning among O on Rh (with 0.44 of a layer, against the measured 0.5), and the mean absolute error was 0.18 eV (20% of the mean size) in rev-vdW-DF2, 0.33 (37%) in r²SCAN+rVV10, 0.18 (21%) in optB88-vdW and 0.27 (30%) in RPBE. These are too few for a pass.", "A lower arrangement may exist. A fragment that is no step's reactant has seldom had such a start.", "Of 161 random states and tops on covered faces, a search twice as long from another seed found one lower by over 0.1 eV for 29 (18%), by 1.12 eV at most, and only a higher one for 25. It found one for 1 of the 2 that had none.", "In 14 random cases with no spin in the narrower cells, VASP's r²SCAN+rVV10 gave the saddles' heights over their two ends within 0.008 eV of this program's on average (1.0% of their mean size), and 0.04 eV at worst."], "search": "The learned potential PET-MAD relaxed 32 starts. Another learned potential relaxed the lowest again, with more starts. DFT relaxed 5 of the proposed structures.", "reaction": "I(g) → I*", "its_energy_eV": {"covered": {"rev-vdW-DF2": -2.45, "r²SCAN+rVV10": -2.54, "optB88-vdW": -2.53, "RPBE": -1.98, "range": "0.56 eV, 24% of their mean size (0.09 eV without RPBE)", "signs": "agree"}, "clean": {"rev-vdW-DF2": -2.78, "r²SCAN+rVV10": -2.81, "optB88-vdW": -2.75, "RPBE": -2.03}}, "rise_from_the_clean_face_eV": {"rev-vdW-DF2": 0.33, "r²SCAN+rVV10": 0.27, "optB88-vdW": 0.22, "RPBE": 0.05, "range": "0.28 eV, 129% of their mean size (0.11 eV without RPBE)", "signs": "agree"}, "in_rev-vdW-DF2": {"bonded": "I to 1 Si", "bonded_on_the_clean_face": "I to 1 Si and 2 Ta", "bonds_to_the_slab_Å": {"I1–Si(l)": [2.46]}, "bader_charge_e": -0.46, "work_function_eV": {"the_layer_alone": 4.83, "with_it": 4.93}, "structure_Å": "I1 0.00 0.00 3.56; Si(l) -0.64 1.27 1.54"}, "notes_on_the_results": {"doubts": ["I* moves an atom of the slab or the layer by 1.47 Å, so it doesn't simply lie on the face as that was cut.", "I* on the clean face moves an atom of the slab by 1.39 Å, so it doesn't simply lie on the face as that was cut."]}, "run_times": ["a search for a fragment's layers with the learned potential PET-MAD (120 atoms): 3,167 s on 16 vCPUs (AMD EPYC).", "anneals by molecular dynamics, and relaxations with a learned potential, and not DFT (99 atoms): 112 s on one shared H100.", "relaxations with a learned potential, and not DFT, 2 runs (99 to 100 atoms): 1 to 14 s each on one shared H100.", "rev-vdW-DF2 relaxation of a slab in our DFT code, 10 runs (99 to 100 atoms): 76 to 407 s each on 16 vCPUs (AMD EPYC, Intel Xeon).", "rev-vdW-DF2 single point on a slab in our DFT code, with a search for lower electronic states, 4 runs (99 to 100 atoms): 78 to 622 s each on 16 vCPUs (AMD EPYC, Intel Xeon).", "a search for a fragment's poses with the learned potential PET-MAD (100 atoms): 122 s on 16 vCPUs (AMD EPYC).", "r²SCAN+rVV10 single point on a slab in our DFT code, with a search for lower electronic states, 2 runs (99 to 100 atoms): 176 to 214 s each on 16 vCPUs (AMD EPYC).", "optB88-vdW single point on a slab in our DFT code, with a search for lower electronic states, 2 runs (99 to 100 atoms): 72 to 121 s each on 16 vCPUs (AMD EPYC, Intel Xeon).", "RPBE single point on a slab in our DFT code, with a search for lower electronic states, 2 runs (99 to 100 atoms): 62 to 75 s each on 16 vCPUs (AMD EPYC, Intel Xeon).", "rev-vdW-DF2 force constants of an adsorbate by finite differences in our DFT code (100 atoms): 135 s on 16 vCPUs (AMD EPYC)."]}